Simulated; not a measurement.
{"formula": "CsMnTiS3", "space_group": "P-1", "property": "refractive index and optical absorption", "method": {"name": "r²SCAN by independent particles, moved to HSE06's gap, without excitons, local fields, phonons or spin–orbit coupling", "program": "dft", "known_error": "We have no test on magnets, and in our tests on 54 other crystals with direct gaps over 1.2 eV, it missed the refractive index measured below the gap by 3% on average."}, "notes": ["HSE06 can hold up moments and open a false gap in a compound that is really a metal, as many with one d electron or a mixed valence are.", "The onsets share the error of HSE06's gap. In our tests on 44 magnetic insulators of 3d metals, HSE06 missed the measured gap, mostly an edge of absorption, by 0.7 eV on average, and was usually too wide.", "Coordinates of k are in the reciprocal axes of the conventional cell.", "The remaining notes are on the crystal's structure and ground state.", "r²SCAN can choose the wrong magnetic order, or give one to a crystal that really has none."], "caution": "Some of these results are doubtful; see the notes after them.", "values": {"refractive_index_at_long_wavelengths": 2.46, "electronic_permittivity": 6.1, "refractive_index_at_589_nm": 2.76, "refractive_index_at_589_nm_by_polarisation": {"nearly perpendicular to the ac plane": 2.28, "at 12° from a": 2.67, "nearly perpendicular to the ab plane": 3.31}, "birefringence_at_long_wavelengths": 0.471, "birefringence_at_589_nm": 1.036, "abbe_number": null, "onset_of_direct_absorption_at_1_per_μm_eV": 1.92, "onset_above_band_gap_eV": 0.16, "onset_of_direct_absorption_at_10_per_μm_eV": 2.24, "direct_absorption_at_589_nm_per_μm": 8.3, "efficiency_of_an_ideal_solar_cell_0.5_μm_thick_by_direct_absorption_percent": 22.1}, "structure": {"cell": {"a": 7.491, "b": 8.011, "c": 10.583, "alpha": 85.6, "beta": 69.33, "gamma": 76.79}, "sites": [["Cs", "2i", 0.2456, 0.517, 0.2494], ["Cs", "2i", 0.2537, 0.4831, 0.749], ["Mn", "2i", 0.1117, 0.0666, 0.2548], ["Mn", "2i", 0.3888, 0.9283, 0.7602], ["Ti", "1a", 0, 0, 0], ["Ti", "1d", 0.5, 0, 0], ["Ti", "2i", 0.2539, 0.0027, 0.4892], ["S", "2i", 0.037, 0.7874, 0.5421], ["S", "2i", 0.0988, 0.1047, 0.7499], ["S", "2i", 0.1749, 0.2091, 0.0481], ["S", "2i", 0.3241, 0.7815, 0.9598], ["S", "2i", 0.4062, 0.8888, 0.2487], ["S", "2i", 0.4673, 0.2093, 0.4503]], "relaxed_in": "r²SCAN", "starting_structure": "a calculated one from the Alexandria database"}, "ground_state": {"method": "r²SCAN", "program": "dft", "energy_above_hull_meV_per_atom": 61, "magnetic_order": "ferrimagnetic", "kind_of_order_is_decided_in_this_method": false}, "notes_on_the_results": {"notes": ["Every transition is moved up by 1.50 eV, which makes the least direct gap 1.90 eV, as in HSE06. The band gap in HSE06 is 1.76 eV, and without a phonon or the flip of a spin nothing is absorbed between the two.", "The transition across r²SCAN's least direct gap, at the zone-boundary point k = (0, 0.5, −0.5), is forbidden or nearly so: its Kane energy 2|p|²/m is under 0.01 eV. The first transition at that point whose mean Kane energy is 1 eV or more lies 2.20 eV higher.", "Some polarisation reaches 1 per μm at 1.92 eV, and at 2.65 eV all of them do, a spread of 0.73 eV. The first polarisation lies at 8° from a and the last nearly perpendicular to the ac plane, 85° apart.", "Up to 9 eV, the mean ε₂, smoothed by 0.1 eV, has 5 peaks, of which the lowest in energy and the most prominent are 2.7 at 2.3 eV, 4.3 at 3.3 eV, 4.8 at 4.7 eV and 5.1 at 7.3 eV.", "Light of 589 nm lies above the direct gap, so the index there is the real part of a complex one, which we haven't tested and which can change fast with the wavelength. The mean index doesn't rise from 656 nm to 486, where it is 2.90 and 2.51, so it has no Abbe number.", "The mean indices, the absorption, its onsets and the efficiency are from n and k averaged over the three principal polarisations, whose permittivities are the eigenvalues of the complex tensor. The electronic permittivity is the mean of those eigenvalues in the static limit, and so needn't be the mean index squared. At 589 nm the three polarisations have indices of 2.28, 2.72 and 3.27, and coefficients 4πk/λ of 0.44, 16 and 8.6 per μm. The principal polarisations aren't all linear here, so their indices differ from those of linear ones, which give the birefringence. The onsets that are given for single polarisations are for linear ones, which needn't be these. Where the polarisations differ much, a real film or powder can be far from their mean, depending on its grains' size and orientation.", "Sunlight (AM1.5G) offers 20.8 mA/cm² above the band gap of 1.76 eV, of which a film 500 nm thick on a mirror, with no reflection at its front, absorbs 16.5 by direct transitions. With only the radiative loss of a perfect absorber with that gap, a film's efficiency would be 22.1%. That is as uncertain as the absorption near the edge.", "The shift exceeds the gap that it corrects, so the strength of the absorption near the edge is uncertain. Where that absorption is strong, the index is uncertain too, even at long wavelengths. In a magnet one shift for all transitions is crude, and those within an ion's own shell, which colour many such crystals, are missing.", "The remaining notes are on the crystal's structure and ground state.", "The crystal's relaxation began in space group Cmcm with 12 atoms in the primitive cell, and didn't keep that symmetry.", "The magnetic order is undecided, since the runs disagree on how the lowest states rank.", "Against the structure on which the magnetic orders were first compared, the lowest one's relaxation strains the crystal by up to 1.0% and shifts atoms by up to 0.11 Å.", "Without a U, the gap in r²SCAN of a compound with moments on an open d shell can be several times too narrow."]}, "run_times": {"this_property": ["HSE06 single point with band energies (24 atoms, 18 k-points, bands at 9 k-points, spin-polarised): 49 s on 32 vCPUs (AMD EPYC).", "r²SCAN single point with independent-particle optics (24 atoms, 160 k-points, 80-point k-mesh for the optics, 254 bands, k·p interpolation between the k-points, spin-polarised): 6.0 min on 16 vCPUs (Intel Xeon).", "r²SCAN single point with independent-particle optics (24 atoms, 160 k-points, 1 k-point for the optics, 70 empty bands, spin-polarised): 2.5 min on 16 vCPUs (AMD EPYC).", "Together these used 2.7 vCPU-hours."]}}